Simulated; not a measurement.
{"formula": "YNiF5", "space_group": "C2/c", "property": "band gap and magnetic moments under pressure", "method": {"name": "r²SCAN+U (U = 2.4 eV on Ni), from cells of slightly less and more volume with the shape and atoms relaxed, at 0 K", "program": "dft", "known_error": "In our tests of r²SCAN on nine mostly stiff crystals without moments, the gap's dE/d ln V was on average 1.0 eV from the measured one and its dE/dP 7 meV per GPa, though a soft crystal's error per GPa can be many times that, and those tests say nothing of a magnet's slopes."}, "notes": ["The remaining notes are on the crystal's structure and ground state.", "In our tests on five chlorides and bromides, the gap in r²SCAN with a U was up to 1.5 eV too narrow. We have tested no fluoride, whose gap may be several eV too narrow.", "r²SCAN+U can choose the wrong magnetic order, or give one to a crystal that really has none."], "structure": {"cell": {"a": 8.955, "b": 6.537, "c": 7.511, "beta": 114.64}, "sites": [["Y", "4e", 0, 0.4449, 0.25], ["Ni", "4a", 0, 0, 0], ["F", "4e", 0, 0.1017, 0.25], ["F", "8f", 0.0104, 0.3099, 0.9655], ["F", "8f", 0.2398, 0.026, 0.6242]], "relaxed_in": "r²SCAN+U (U = 2.4 eV on Ni)", "starting_structure": "a calculated one from the Alexandria database"}, "values": {"gap_slope_with_pressure_meV_per_GPa": 13.4, "gap_slope_with_log_volume_eV": -1.33, "least_direct_gap_slope_with_log_volume_eV": -1.4, "log_moment_slope_with_log_volume": 0.01, "hydrostatic_bulk_modulus_GPa": 99.3}, "ground_state": {"method": "r²SCAN+U", "program": "dft", "energy_above_hull_meV_per_atom": 69, "band_gap_eV": 5.27, "magnetic_order": "antiferromagnetic"}, "notes_on_the_results": {"notes": ["With 2% less and more volume (steps of 0.02 in ln V), and the shape and atoms relaxed, in the same magnetic order, the pressure changes by +2.05 and −1.92 GPa, which is a bulk modulus of 99.3 GPa. Each 1% of volume changes a by 0.28%, b by 0.38% and c by 0.35%, and the angles too.", "The r²SCAN+U gap changes by +26 meV when squeezed and by −28 meV when stretched, so dE/d ln V is −1.33 eV and dE/dP is 13.4 meV per GPa.", "The least direct gap changes by +27 meV when squeezed and by −29 meV when stretched, so its dE/d ln V is −1.40 eV and its dE/dP is 14.1 meV per GPa.", "The integral of the spin density's size, which is 0.29 μB per atom, changes by −0.02% when squeezed and by +0.02% when stretched, so d ln m/d ln V is 0.01."]}, "run_times": {"this_property": ["r²SCAN+U relaxation in a fixed cell, 7 runs (14 atoms, 243 k-points, spin-polarised): from 41 s (2 steps) to 73 s (4 steps) on 16 vCPUs (AMD EPYC), summing to 6.2 min.", "r²SCAN+U single point with band energies, 3 runs (14 atoms, 243 k-points, bands at 71 k-points, spin-polarised): 22 to 29 s each on 16 vCPUs (AMD EPYC), summing to 75 s.", "Together these used 2.0 vCPU-hours."]}}